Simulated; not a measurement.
{"title": "Diffusion of Ti through TaC, by Ta vacancies", "series": ["Guests in TaC, on the Ta site", "Ti in conducting carbides, on a metal's site"], "method": "Plane-wave PAW DFT in our DFT code, in a neutral periodic cell of the ideal crystal, of fixed size, at 0 K, with no zero-point energy or spin–orbit coupling. The learned potential PET-OMat-S 1.0 proposed starting structures, and gives none of the values. r²SCAN relaxed them with quicker settings: a 2×2×2 k-mesh, a smearing of 0.2 eV, coarser grids, larger cores for a host's late metals, and plane waves that fade out around 390 eV. r²SCAN's energies are single points at those structures, on a 5×5×5 mesh (interpolated from a coarser one) with that cutoff at 390 eV and a search for lower electronic and magnetic states, and are extrapolated from a smearing of 0.1 eV to none. PBEsol, RPBE and optB86b-vdW gave single points on the coarse mesh, with spin only where r²SCAN has moments and with those structures stretched to each one's own lattice, and take r²SCAN's correction for the mesh. HSE06 did likewise at r²SCAN's lattice, for r²SCAN's lowest form and highest saddle alone, though a hybrid on so coarse a mesh is unreliable in a conductor. Tantalum has 13 valence electrons.", "search": "The potential found 13 forms and tried 93 paths between them. r²SCAN then made 26 relaxations, screened the saddles that could matter by single points, and made 17 climbing-image elastic bands, from bent starts. No saddle's vibrations were calculated. The search allows one vacancy, within 5.7 Å of the guest, and at most one host atom on a wrong site, so it leaves out clusters of vacancies. This is diffusion through the perfect lattice, while in a real film grain boundaries are often much faster.", "definitions": "The migration barrier is the highest saddle of the lowest path found on which the guest can travel without end, over the defect's lowest form. The pair has to travel as a whole, so the vacancy must also get round the guest, or leave it and come back. A binding energy is positive where the two attract. The activation energies are the highest saddle over the lone guest on its site, with and without the cost of making the vacancy, and hold at low temperature while few guests are paired. But where a vacancy costs less than the binding energy, most guests on these sites are paired in equilibrium, so the one with equilibrium vacancies counts from the pair, and equals the migration barrier. Clusters aren't allowed for. A guest that prefers another sort of site has to pay that difference too. A removed host atom goes to a reservoir at either of two limits. Each is where the host meets that pure element (body-centred cubic Ta; diamond) or, if that comes first, where the other element's vacancies cost nothing. Each method has its own limits, which are named as in r²SCAN. These are outer bounds, which ignore antisites, the host's other compounds and any that the guest would form. A relaxation volume is by how much the defect would swell a free crystal, and directions are on the conventional cell's three axes.", "known_errors": "Against measurements, the main method's activation energies with equilibrium vacancies, taken at a pure element's chemical potential or midway between the two and not at these records' narrower limits, were 51% off on average (2.25 eV, and at worst 101% too high, for Mo in MoSi₂) for 10 cases in TiC, ZrC, NbC, NiAl, MoSi₂, TiSi₂, CoSi₂ and TiN, and 9 were too high. That misses our mark for the values. The other functionals erred alike. The cell's size and the search's limits explain a part. The rest, which wasn't tested, is probably that real samples are off stoichiometry, and diffuse by clusters of defects or along boundaries. So diffusion in a real film may be many decades faster. The barrier wasn't checked apart from the other terms. In tests, a final mesh 1.6 times as dense moved 9 barriers by 0.01 eV on average (0.4% of their size, and 0.03 eV at most), and 21 vacancies' formation energies by 0.03 eV on average (1.4% of their size, and 0.13 eV at most). Cells of twice the size moved 14 barriers by 0.09 eV on average (3.0% of their size, and 0.39 eV at most), and 12 vacancies' formation energies by 0.07 eV on average (2.3% of their size, and 0.29 eV at most). VASP in our DFT code's place moved 7 barriers by 0.01 eV on average (0.3% of their size, and 0.02 eV at most), and 4 vacancies' formation energies by 0.01 eV on average (0.3% of their size, and 0.02 eV at most). The search can miss a lower path or form. Of 53 routes that a test searched again, twice as hard and with other potentials, 4 ended with a saddle or a resting form over 0.1 eV lower, and 2 with one that much higher, by up to 23% of the barrier. Binding energies are less sure in proportion. The denser mesh moved 7 of them by 0.03 eV on average (9% of their size, and 0.06 eV at most), and the larger cells moved 10 by 0.04 eV (10%, and 0.14 eV at most).", "host": {"name": "TaC", "structure": "rock salt", "space_group": "Fm-3m (225)", "r²SCAN lattice constants, Å": [4.462, 4.462, 4.462], "r²SCAN bulk modulus, GPa": 336, "supercell": "128 sites, at least 12.62 Å from their images", "formation energy, eV per atom": {"r²SCAN": -0.74, "PBEsol": -0.68, "RPBE": -0.65, "optB86b-vdW": -0.7}, "r²SCAN mean Bader charges, e": {"Ta": 2.01, "C": -2.01}, "r²SCAN chemical potentials, in eV from the pure elements'": {"Ta-rich (where C vacancies cost nothing)": {"Ta": -0.85, "C": -0.63}, "C-rich": {"Ta": -1.48, "C": 0.0}}}, "values": {"migration barrier, eV": {"r²SCAN": 5.37, "PBEsol": 5.63, "RPBE": 5.21, "optB86b-vdW": 5.45, "HSE06": 5.56}, "vacancy's formation energy, eV": {"against pure Ta": {"r²SCAN": 3.47, "PBEsol": 4.17, "RPBE": 3.37, "optB86b-vdW": 3.87}, "Ta-rich (where C vacancies cost nothing)": {"r²SCAN": 2.62, "PBEsol": 3.23, "RPBE": 2.48, "optB86b-vdW": 3.07}, "C-rich": {"r²SCAN": 1.99, "PBEsol": 2.81, "RPBE": 2.07, "optB86b-vdW": 2.47}}, "activation energy with equilibrium vacancies, eV": {"Ta-rich (where C vacancies cost nothing)": {"r²SCAN": 8.08, "PBEsol": 8.96, "RPBE": 7.79, "optB86b-vdW": 8.61}, "C-rich": {"r²SCAN": 7.45, "PBEsol": 8.53, "RPBE": 7.37, "optB86b-vdW": 8.01}}, "binding energy of the lowest pair, eV": {"r²SCAN": -0.09, "PBEsol": -0.09, "RPBE": -0.1, "optB86b-vdW": -0.09}, "activation energy at a fixed concentration of vacancies, eV": {"r²SCAN": 5.45, "PBEsol": 5.72, "RPBE": 5.31, "optB86b-vdW": 5.54}, "r²SCAN binding energy of a pair 5.46 Å apart, partly with the quicker settings, eV": -0.09, "the path's highest hop that moves the guest": {"in which": "the guest moves 3.03 Å", "its top over the lowest pair, eV": {"r²SCAN": 4.58, "PBEsol": 4.74, "RPBE": 4.37, "optB86b-vdW": 4.62}}, "directions": "That barrier is for travel in all three dimensions.", "agreement": "r²SCAN, PBEsol, RPBE and optB86b-vdW put the migration barrier from 5.21 to 5.63 eV, a spread of 8% of r²SCAN's value."}, "rates": {"about": "Each is log₁₀ of a rate in s⁻¹, as ν exp(−E/kT) with that functional's energy. ν is 3.8 THz, the frequency in a sine-shaped well of the limiting hop's r²SCAN height, length and mass. That leaves out the entropy and the number of equivalent hops, which can add two or more decades, and an error of 0.1 eV is 0.75 decades at 400 °C.", "one pair's passages over the highest saddle": {"100 °C": {"r²SCAN": -59.9, "PBEsol": -63.5, "RPBE": -57.8, "optB86b-vdW": -61.0}, "400 °C": {"r²SCAN": -27.6, "PBEsol": -29.6, "RPBE": -26.4, "optB86b-vdW": -28.2}, "800 °C": {"r²SCAN": -12.6, "PBEsol": -13.9, "RPBE": -11.9, "optB86b-vdW": -13.0}}}, "the lowest form, in r²SCAN": {"form": "The guest is on a site of Ta, 0.05 Å from its centre. Empty site: Ta (4.5 Å from the guest).", "guest's nearest atoms' distances, Å": {"C": [2.17, 2.21, 2.22, 2.22, 2.22, 2.22]}, "guest's Bader charge, e": 1.76, "guest's Bader volume, Å³": 8.0, "guest's moment, μB": 0.0, "relaxation volume, Å³": -4.0, "atoms around the guest (x y z from it, Å)": "C -2.17 0.00 0.00; C 2.21 0.00 0.00; C 0.05 0.00 2.21; C 0.05 -2.22 0.00; C 0.05 2.22 0.00; C 0.05 0.00 -2.22; Ta -2.18 0.01 2.21; Ta -2.18 -2.21 -0.01; Ta -2.18 0.00 -2.21; Ta -2.18 2.21 0.01; Ta 0.05 -2.22 2.22; Ta 0.05 -2.22 -2.22; Ta 0.04 2.22 2.22; Ta 0.05 2.22 -2.22; Ta 2.32 0.00 2.16; Ta 2.31 -2.17 -0.01; Ta 2.32 2.17 0.00; Ta 2.32 -0.01 -2.17"}, "the highest saddle, in r²SCAN": {"on a hop in which": "an atom of Ta moves 2.98 Å", "that atom's nearest atoms' distances, Å": {"C": [1.96, 1.99, 2.19, 2.21]}, "guest's nearest atoms' distances, Å": {"C": [2.09, 2.11, 2.11, 2.31, 2.32, 2.45], "Ta": [2.61]}, "guest's Bader charge, e": 1.66, "guest's Bader volume, Å³": 8.0, "guest's moment, μB": 0.0, "relaxation volume, Å³": 4.0, "atoms around the guest (x y z from it, Å)": "C 0.14 2.08 -0.15; C 0.14 -0.15 2.10; C -2.10 -0.15 -0.14; C 2.28 -0.27 -0.26; C 0.25 -0.25 -2.29; C -0.09 -2.45 0.09; Ta 1.22 -1.92 -1.28; Ta -2.10 -0.14 2.09; Ta -2.10 2.08 -0.15; Ta 0.15 2.10 2.10; Ta 2.37 2.04 -0.16; Ta 0.15 2.03 -2.39; Ta 2.36 -0.24 2.06; Ta -2.06 -0.23 -2.36; Ta -2.13 -2.39 -0.19; Ta 0.19 -2.41 2.13"}, "path": {"about": "Energies here are r²SCAN's with the quicker settings, over form A, which is the lowest with the final ones. These hops can be repeated without end, and each round advances the guest by 1.58 Å along [1 0 -1] on average.", "forms": {"A": {"energy, eV": 0.0, "form": "The guest is on a site of Ta, 0.05 Å from its centre. Empty site: Ta (4.5 Å from the guest)."}, "B": {"energy, eV": 0.23, "form": "The guest is on a site of Ta, 0.06 Å from its centre. Empty site: Ta (3.1 Å from the guest)."}}, "hops": [{"from": "B", "to": "B", "in which": "an atom of Ta moves 2.98 Å", "top, eV": 5.15}, {"from": "B", "to": "B", "in which": "the guest moves 3.03 Å", "top, eV": 4.4}]}, "run_times": ["r²SCAN relaxation of the perfect supercell, in our DFT code (128 atoms): 65 s on 16 vCPUs (AMD EPYC).", "r²SCAN single points at the full cutoff, on the fine mesh with a search for lower electronic states, and on the coarse mesh, in our DFT code, 7 runs (127 to 128 atoms): 482 to 924 s each on 16 vCPUs (AMD EPYC).", "single points in PBEsol, RPBE, optB86b-vdW, in our DFT code, 4 runs (127 to 128 atoms): 100 to 637 s each on 8 vCPUs (AMD EPYC).", "relaxations of a reference crystal or molecule in each functional, in our DFT code, 8 runs (1 to 8 atoms): 4 to 12 s each on 8 vCPUs (AMD EPYC).", "a search for forms and paths with the learned potential PET-OMat-S 1.0, which only proposes structures (127 atoms): 873 s on 8 vCPUs (Intel Xeon).", "a stretch of the search for the lowest path, which is many r²SCAN relaxations and elastic bands, in our DFT code, 4 runs (127 atoms): 1,414 to 3,134 s each on 16 vCPUs (AMD EPYC).", "single points in HSE06, in our DFT code (127 atoms): 36 s on one H200.", "a search for single sites' forms with the learned potential PET-OMat-S 1.0, which only proposes structures, 2 runs (127 to 128 atoms): 103 to 352 s each on 4 vCPUs (AMD EPYC, Intel Xeon).", "r²SCAN relaxations of one site, in our DFT code, 2 runs (127 to 128 atoms): 262 to 320 s each on 8 vCPUs (AMD EPYC)."]}